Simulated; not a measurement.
{"formula": "C13H22N2O", "space_group": "P-1", "property": "orbital make-up of the electronic states", "method": {"name": "r²SCAN+rVV10, with Löwdin's projections of the states", "program": "our DFT code", "known_error": "In our tests on 61 crystals, our DFT code and VASP agreed within 0.05 eV on a centre and 1 point on a share nine times in ten, but another choice of orbitals often changes a share by 10 to 60% of itself, and typically moves a centre by 0.1 eV, or by 0.3 for an early metal's d and 0.7 for a metal's p."}, "notes": ["Our DFT code projects the states on free atoms' orbitals, made orthogonal by Löwdin's method, and our own script averages over energy, so counts and shares are approximate.", "A shell's centre is the mean energy of the middle 80% of its filled states, over all its element's atoms, and its marks are the means around their 10% and 90% points. Its count includes its share of the bonds, so a formally empty shell has one too.", "What a shell has below the lowest energy that is counted, as in the 2s bands of N, O and F, is left out, so its count can be short.", "Energies are from the valence-band top, and states are counted down to −12 eV. A shell may have gaps between its marks, so its centre is a mean and needn't be a level. Weight in a distant band can pull a mark far out, and the centre too.", "The shares of the highest filled and the lowest empty state are means over any states that are degenerate with them. Those within 0.3 eV can differ, since a flatter band nearby can outweigh that state.", "The rest of the states lies in shells that aren't named, such as most elements' outer s, or in no orbital, as between the atoms.", "The remaining notes are on the crystal's structure and ground state.", "In a crystal of molecules, the gap in r²SCAN+rVV10 was typically 35 to 45% narrower than by G₀W₀ in our tests."], "values": {"filled_shells": {"C 2p": {"electrons_per_atom": 2.9, "centre_eV": -4.56, "lower_mark_eV": -8.7, "upper_mark_eV": -2.0}, "H 1s": {"electrons_per_atom": 0.7, "centre_eV": -4.88, "lower_mark_eV": -9.7, "upper_mark_eV": -2.1}, "O 2p": {"electrons_per_atom": 4.7, "centre_eV": -3.15, "lower_mark_eV": -6.6, "upper_mark_eV": -0.5}, "N 2p": {"electrons_per_atom": 3.9, "centre_eV": -4.53, "lower_mark_eV": -9.9, "upper_mark_eV": -0.2}}, "shares_within_0.3_eV_of_the_valence_band_top_percent": {"N 2p": 52, "C 2p": 18, "O 2p": 18, "H 1s": 3, "the rest": 9}, "shares_within_0.3_eV_of_the_conduction_band_bottom_percent": {"C 2p": 51, "O 2p": 16, "N 2p": 13, "H 1s": 6, "the rest": 13}, "shares_of_the_highest_filled_state_percent": {"N 2p": 57, "C 2p": 16, "O 2p": 16, "H 1s": 3, "the rest": 9}, "shares_of_the_lowest_empty_state_percent": {"C 2p": 46, "O 2p": 13, "N 2p": 13, "H 1s": 12, "the rest": 17}}, "structure": {"cell": {"a": 5.588, "b": 9.941, "c": 10.511, "alpha": 86.77, "beta": 81.09, "gamma": 87.66}, "sites": [["C", "2i", 0.0271, 0.1619, 0.2293], ["C", "2i", 0.0864, 0.7215, 0.9732], ["C", "2i", 0.0894, 0.7121, 0.8285], ["C", "2i", 0.1692, 0.2544, 0.9552], ["C", "2i", 0.2523, 0.3144, 0.5188], ["C", "2i", 0.2857, 0.1401, 0.1599], ["C", "2i", 0.2871, 0.1298, 0.0156], ["C", "2i", 0.2858, 0.4017, 0.6296], ["C", "2i", 0.3667, 0.3199, 0.7439], ["C", "2i", 0.4069, 0.7679, 0.3036], ["C", "2i", 0.4365, 0.4113, 0.8431], ["C", "2i", 0.4793, 0.2278, 0.4764], ["C", "2i", 0.4489, 0.8579, 0.4098], ["H", "2i", -0.0103, 0.6237, 0.8115], ["H", "2i", 0.0267, 0.1715, 0.3326], ["H", "2i", 0.0095, 0.2814, 0.795], ["H", "2i", 0.0792, 0.9265, 0.7805], ["H", "2i", 0.0995, 0.2481, 0.5493], ["H", "2i", 0.1647, 0.6298, 0.0149], ["H", "2i", 0.1186, 0.4594, 0.6628], ["H", "2i", 0.1953, 0.8061, 0.9904], ["H", "2i", 0.1849, 0.0427, -0.0019], ["H", "2i", 0.2063, 0.3789, 0.4375], ["H", "2i", 0.2753, 0.6953, 0.7813], ["H", "2i", 0.2616, 0.6986, 0.3407], ["H", "2i", 0.3724, 0.0497, 0.1991], ["H", "2i", 0.285, 0.9195, 0.4399], ["H", "2i", 0.3498, 0.4129, 0.0422], ["H", "2i", 0.394, 0.2251, 0.1763], ["H", "2i", 0.3495, 0.8273, 0.2222], ["H", "2i", 0.4257, 0.475, 0.5965], ["H", "2i", 0.4066, 0.0726, 0.628], ["H", "2i", 0.4505, 0.1644, 0.3988], ["H", "2i", 0.371, 0.7065, 0.563], ["H", "2i", 0.4708, 0.1149, 0.9645], ["O", "2i", 0.4136, 0.4987, 0.1803], ["N", "2i", 0.1686, 0.2402, 0.8166], ["N", "2i", 0.3168, 0.3729, 0.9585]], "relaxed_in": "r²SCAN+rVV10", "starting_structure": "a measured one from the Crystallography Open Database"}, "ground_state": {"method": "r²SCAN+rVV10", "program": "our DFT code", "energy_above_hull_meV_per_atom": 78, "magnetic_order": "none"}, "notes_on_the_results": {"notes": ["The remaining notes are on the crystal's structure and ground state.", "Its volume ends 8% smaller than in the measured structure from which it began. The calculation leaves out thermal and zero-point expansion."]}, "run_times": {"this_property": ["Our DFT code, r²SCAN+rVV10 single point with density of states (76 atoms, 45 k-points, 360-point k-mesh for the density of states): 1.9 min on 16 vCPUs (AMD EPYC)."]}}